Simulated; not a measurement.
{"formula": "Ba4TiAs4", "space_group": "P4_2/nmc", "property": "orbital make-up of the electronic states", "method": {"name": "r²SCAN+rVV10, with Löwdin's projections of the states", "program": "our DFT code", "known_error": "In our tests on 61 crystals, our DFT code and VASP agreed within 0.05 eV on a centre and 1 point on a share nine times in ten, but another choice of orbitals often changes a share by 10 to 60% of itself, and typically moves a centre by 0.1 eV, or by 0.3 for an early metal's d and 0.7 for a metal's p."}, "notes": ["Our DFT code projects the states on free atoms' orbitals, made orthogonal by Löwdin's method, and our own script averages over energy, so counts and shares are approximate.", "A shell's centre is the mean energy of the middle 80% of its filled states, over all its element's atoms, and its marks are the means around their 10% and 90% points. Its count includes its share of the bonds, so a formally empty shell has one too.", "Energies are from the valence-band top, and states are counted down to −17 eV. A shell may have gaps between its marks, so its centre is a mean and needn't be a level. Weight in a distant band can pull a mark far out, and the centre too.", "The shares of the highest filled and the lowest empty state are means over any states that are degenerate with them. Those within 0.3 eV can differ, since a flatter band nearby can outweigh that state.", "The rest of the states lies in shells that aren't named, such as most elements' outer s, or in no orbital, as between the atoms. Most metals' empty p shells aren't projected on, so their neighbours' counts and shares take in part of that weight.", "The empty d shell of Ba is projected on for the shares, and not for the counts.", "The d shell of Ba is wide enough to take in part of the neighbours' states, so its weight in the filled states can be too high.", "These states are calculated without spin–orbit coupling, which would split Ba 5p."], "caution": "The crystal's structure or ground state is in some doubt; see the notes after the results.", "structure": {"origin_choice": 2, "cell": {"a": 9.369, "c": 6.943}, "sites": [["Ba", "8g", 0.25, 0.0242, 0.5767], ["Ti", "2a", 0.75, 0.25, 0.75], ["As", "8g", 0.25, 0.5293, 0.0527]], "relaxed_in": "r²SCAN+rVV10", "starting_structure": "a calculated one from the Alexandria database"}, "values": {"filled_shells": {"Ba 5p": {"electrons_per_atom": 6.0, "centre_eV": -13.25, "lower_mark_eV": -13.5, "upper_mark_eV": -12.8}, "Ti 3d": {"electrons_per_atom": 2.8, "centre_eV": -1.57, "lower_mark_eV": null, "upper_mark_eV": -1.0}, "As 4s": {"electrons_per_atom": 1.8, "centre_eV": -9.36, "lower_mark_eV": -10.2, "upper_mark_eV": -9.2}, "As 4p": {"electrons_per_atom": 4.6, "centre_eV": -1.36, "lower_mark_eV": -2.3, "upper_mark_eV": -0.4}}, "shares_within_0.3_eV_of_the_valence_band_top_percent": {"As 4p": 81, "Ba 5d": 13, "Ti 3d": 1, "the rest": 4}, "shares_within_0.3_eV_of_the_conduction_band_bottom_percent": {"Ba 5d": 61, "Ti 3d": 28, "As 4p": 6, "As 4s": 1, "the rest": 5}, "shares_of_the_highest_filled_state_percent": {"As 4p": 88, "Ba 5d": 7, "Ti 3d": 1, "the rest": 5}, "shares_of_the_lowest_empty_state_percent": {"Ba 5d": 78, "Ti 3d": 14, "As 4p": 2, "the rest": 6}}, "ground_state": {"method": "r²SCAN+rVV10", "program": "our DFT code", "energy_above_hull_meV_per_atom": 23, "magnetic_order": "none"}, "notes_on_the_results": {"notes": ["Part of Ti 3d lies far down, among the s bands, which pull its lower mark down to −4.5 eV, so that isn't given as a value.", "The highest energy at which Ba 5p holds most of the states is −13.02 eV, and the next band begins 3.00 eV above that.", "The remaining notes are on the crystal's structure and ground state.", "The crystal lies 23 meV per atom above another structure of this formula, a measured one (COD 1536175) in space group P-43n.", "At its size, the gap in r²SCAN+rVV10 is typically 20 to 40% too narrow, by our tests, and can be under half the real one."]}, "run_times": {"this_property": ["Our DFT code, r²SCAN+rVV10 single point with density of states, 2 runs (18 atoms, 45 k-points, 288-point k-mesh for the density of states): 44 to 51 s each on 16 vCPUs (AMD EPYC).", "Of these, the runs added for the analysis of the shells (methods run: r²SCAN+rVV10) used 12 vCPU-minutes.", "Of these, the runs added for the analysis of the band edges (methods run: r²SCAN+rVV10) used 14 vCPU-minutes.", "A calculation may also rest on runs that weren't added for it."]}}